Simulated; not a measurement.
{"formula": "La2GaN3", "space_group": "C2/c", "property": "point defect", "of": {"defect": "interstitial N"}, "method": {"name": "r²SCAN supercell at one k-point, searched from several starting structures in PBEsol, relaxed in VASP, given its energies by single points in our DFT code, corrected for its size, and set against HSE06's band edges", "program": "VASP 6.6.1 for the supercells' structures, with our DFT code for their energies, our DFT code for the band edges and the permittivity, and pydefect 0.10.1 for the correction", "known_error": "This sort of defect wasn't checked systematically, but donors' levels deeper than 0.1 eV were 0.4 eV from measured ones on average, and anion vacancies' 0.6 eV; formation energies were 0.5 eV off for Schottky and Frenkel pairs, nearly all in halides, and a like calculation of neutral oxygen vacancies was 0.8 eV off. All those tests but the oxygen vacancies' had VASP's energies for the supercells, and not our DFT code's. The cells weren't relaxed again in our DFT code, which would usually change the energies only slightly. A capture's relaxation and emission peak are more sensitive to that."}, "notes": ["Charges from +3 to −3 were calculated, in a supercell of 72 atoms whose images lie 10.2 Å apart. There, at one mean-value k-point, away from Γ, VASP relaxed 24 defect structures with PBEsol, and then, with r²SCAN, the best at each charge that the defect held. A relaxation stops, often at its first step in the second functional, once it is predicted to gain under 4 meV more in the first or 8 meV in the second, and that gain is counted. One that runs out of steps may have up to 50 meV left. The size correction (after Kumagai and Oba) uses a static permittivity of 35 to 42 by axis.", "The remaining notes are on the crystal's structure and ground state.", "The gap in r²SCAN is typically 20 to 30% too narrow, by our tests."], "structure": {"cell": {"a": 5.714, "b": 10.932, "c": 11.993, "beta": 93.48}, "sites": [["La", "8f", 0.2391, 0.1053, 0.4252], ["La", "8f", 0.2395, 0.2068, 0.8491], ["Ga", "8f", 0.2308, 0.4985, 0.3372], ["N", "4e", 0, 0.5982, 0.25], ["N", "4e", 0, 0.9926, 0.25], ["N", "8f", 0.1741, 0.3229, 0.3703], ["N", "8f", 0.2176, 0.1005, 0.0286]], "relaxed_in": "r²SCAN", "starting_structure": "a calculated one from the Materials Project"}, "values": {"host_band_gap_eV": 2.63, "stable_charges": null, "transition_levels": [{"charges": "+3/+1", "above_valence_band_eV": null, "below_conduction_band_eV": null}, {"charges": "+1/-1", "above_valence_band_eV": null, "below_conduction_band_eV": null}, {"charges": "-1/-3", "above_valence_band_eV": 2.42, "below_conduction_band_eV": 0.2}], "formation_energy_with_fermi_level_at_valence_band_top_eV": {"+3": -0.16, "+2": 0.85, "+1": 1.81, "0": null, "-1": 3.96, "-2": 6.95, "-3": 8.8}, "formation_energy_with_fermi_level_in_mid_gap_eV": 2.64, "growth_for_these_energies": {"chemical_potentials_from_elements_at_0_K_eV": {"N": -0.98}, "in_equilibrium_with": ["solid LaN from our own calculations", "solid LaGaN (structure by analogy)"]}, "unpaired_electrons": {"+3": 0, "+1": 2, "-1": 0, "-3": 0}}, "ground_state": {"method": "r²SCAN", "program": "our DFT code", "energy_above_hull_meV_per_atom": 0, "magnetic_order": "none"}, "notes_on_the_results": {"notes": ["Aligned by the mean electrostatic potential, HSE06's valence-band top lies 0.45 eV below r²SCAN's, and its conduction-band bottom 0.09 eV above r²SCAN's, whose gap is 2.08 eV with the supercell's settings. Unless it is said below, a deep level stays put while those edges move, so its depth changes by that edge's shift.", "The formation energies and levels are from single points in our DFT code with r²SCAN, at the same k-point, on the structures that VASP relaxed: the perfect cell's and the defect's at charges of +3, +2, +1, 0, −1, −2 and −3, and also as the trapped hole distorts it. The elements' energies are our DFT code's too, as the chemical potentials are. The structures, the spins, the orbitals that decide which states count and the relaxation that follows a capture are VASP's. So are r²SCAN's own gap and band edges above.", "A charge between +3 and +1 may be stable too. A charge between +1 and −1 may be stable too. The level (−1/−3) takes more than one electron at once (negative U), and there the charge −2 lies 0.57 eV higher.", "At a charge of −3, it has 4 La at 2.26 to 2.41 Å, 2 Ga at 2.58 Å and 3 N at 2.59 to 2.72 Å, and one N atom has moved 0.7 Å away from it. At a charge of −1, it has 1 N at 1.44 Å. At a charge of +1, with two unpaired electrons and 68% of the atoms' spin on two N, it has 1 N at 1.28 Å. At a charge of +3, it has 2 N at 1.33 Å, and one N atom has moved 0.7 Å towards it.", "By these energies the crystal can't form from N₂ at 1000 K and 1 bar (−1.03 eV for N), so the growth that needs the least of that gas is taken, whether or not it is the best. From its element at 0 K, whatever else that would form, it costs 0.98 eV less.", "Much of the conduction-band bottom lies on La, whose 4f levels r²SCAN misplaces, so the defect's levels are less sure than usual. That near the conduction-band bottom, and at so high a charge, (−1/−3) may not lie in the gap at all, given the error of the correction for the cell's size. The search stops at a charge of +3, though the defect has more electrons to lose. So a level may be missing, and the formation energy too high where the Fermi level is low.", "With the Fermi level near enough to the valence-band top its energy is below zero, so it would form until it had pushed the Fermi level back.", "Each charge's spin was chosen at a k-point that splits degenerate levels, and in PBEsol unless another came close there, so a higher one may be the true one. Only its likeliest places were calculated, so a lower one may have been missed. Only the nearest neighbours are listed, so longer bonds may be left out. HSE06 often makes so wide a gap too narrow, by a few tenths of an eV or, in the widest, by over 2 eV, so levels may lie further from one edge or both than is given, and one just inside the true gap may be missed. The edges' error also passes into the formation energies of charged states, and of those with a shallow or localised carrier.", "At some charges this defect may be lower with a carrier that traps itself beside it, since such a trap wasn't sought at every charge. So the values that this is likeliest to change aren't given, and the others are for the structures that were found."]}, "run_times": {"this_property": ["Our DFT code, r²SCAN single point (24 atoms, 30 k-points): 16 s on 4 vCPUs (AMD EPYC).", "Our DFT code, HSE06 single point with band energies (24 atoms, 30 k-points, bands at 3 k-points): 4.5 min on 16 vCPUs (AMD EPYC).", "Our DFT code, r²SCAN single point with band energies (24 atoms, 75 k-points, bands at 4 k-points): 12 s on 16 vCPUs (AMD EPYC).", "Our DFT code, r²SCAN DFPT Γ-point phonons, permittivity and Born charges with their ground state (24 atoms, 48 k-points, further k-points of its own for the field's response): 1.7 min on 16 vCPUs (AMD EPYC).", "pydefect, finite-size charge corrections, 37 runs: 2 to 5 s each on 4 vCPUs, summing to 95 s.", "Our DFT code, r²SCAN single point, 9 runs (1 k-point): from 35 s (73 atoms, charged cell) to 2.5 min (73 atoms, spin-polarised) on 4 vCPUs (Intel Xeon), summing to 12 min.", "Our DFT code, r²SCAN single point with band energies (24 atoms, 75 k-points, bands at 13 k-points): 76 s on 4 vCPUs (Intel Xeon).", "Its runs, timed or not, include those on the perfect crystal, and any on an element, but not those behind its hull of competing phases."]}}